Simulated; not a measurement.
{"formula": "Hf3Pt2CuZn3", "space_group": "P-62m", "property": "optical response and colour of a metal", "method": {"name": "r²SCAN", "program": "dft", "known_error": "In our tests on 21 metals, its reflectance near 633 nm missed the measured one by 4 percentage points in the median, but by 19 to 28 in copper, TiN and AuAl₂, and in an earlier test by 38 in VN."}, "notes": ["The spectrum is that of independent particles, without local fields or spin–orbit coupling. The free electrons' damping isn't calculated, but taken as 0.1 eV. The transitions between bands are smeared by 0.1 eV, and their lifetimes, which would smooth peaks and dips, are left out.", "A reflectance is a flat surface's at normal incidence, and the colour is that of its mirror reflection in daylight. They and ε are means over polarisations. The film is free-standing and has that mean ε, and the sunlight is AM1.5G. The sphere is far smaller than the wavelength, and a value for a range is a mean over photon energy.", "The lowest plasmon is taken as the first energy at which ε₁ rises through zero with an ε₂ under 2, or under 5 if that zero is sharp. The strongest peak of energy loss can lie far higher. Over 8 eV ε₁ often grazes zero, so the plasmon can be many eV wide, and another zero could have counted. Its energy hasn't been tested against measurement."], "values": {"unscreened_plasma_energy_of_free_electrons_eV": 3.72, "least_unscreened_plasma_energy_over_polarisations_eV": 2.27, "polarisation_of_plasmon_and_onset": "along c", "lowest_plasmon_eV": 14.47, "interband_onset_eV": null, "reflectance_percent": {"450 nm": 54, "550 nm": 56, "633 nm": 59, "650 nm": 59}, "permittivity_at_633_nm": {"ε1": -1.2, "ε2": 27}, "interband_ε2": {"0.5 eV": 66, "0.75 eV": 35, "1 eV": 27, "1.25 eV": 24, "1.5 eV": 26, "2 eV": 25, "3 eV": 13, "5 eV": 10}, "plasmonic_quality_−ε1/ε2_at_633_nm": 0.04, "colour_CIELAB": {"L*": 80, "a*": 0, "b*": 2, "C*": 2}, "sunlight_absorbed_by_an_opaque_piece_percent": 42, "daylight_through_a_10_nm_film_percent": 20, "width_of_hyperbolic_range_eV": 0.0, "absorption_of_a_small_sphere_in_water_um2_per_um3": {"400 to 700 nm": 15, "700 to 1350 nm": 4.8}, "mean_interband_ε2_from_800_to_2500_nm": 31}, "structure": {"cell": {"a": 7.136, "c": 3.391}, "sites": [["Hf", "3f", 0.4025, 0, 0], ["Pt", "2d", "1/3", "2/3", 0.5], ["Cu", "1a", 0, 0, 0], ["Zn", "3g", 0.7462, 0, 0.5]], "relaxed_in": "r²SCAN", "starting_structure": "a calculated one from the Open Quantum Materials Database"}, "ground_state": {"method": "r²SCAN", "program": "dft", "energy_above_hull_meV_per_atom": 0, "magnetic_order": "none"}, "notes_on_the_results": {"notes": ["The free electrons' plasma energy is 3.72 eV (2.3 across c and 5.6 along c). The plasmon is given for light polarised along c, where the crystal conducts best. That polarisation's ε₁ first rises through zero at 1.46 eV, but with an ε₂ of 18 that is too damped to count as a plasmon. The lowest zero that is sharp, or has little loss, is the plasmon at 14.47 eV.", "For light polarised along c, the ε₂ of the transitions between bands is already over 1 at 0.3 eV, the lowest energy that is looked at, so no onset is given. A clear window, in which it stays under 1 just above the plasmon, is looked for only where the plasmon lies under 5 eV.", "Between 0.5 and 5 eV, a small sphere of it in water absorbs with its most prominent peak at 4.80 eV, where its cross-section for each volume is 50 μm² per μm³ and ε is −0.33 + 8.1i for the polarisation that absorbs most. The sphere's plasmon needs ε₁ near −3.5 and a small ε₂.", "From 0.3 eV, the lowest energy that is looked at, to 1.45 eV, ε₁ is negative for one polarisation and positive for another, and that is the widest of several such stretches. But to count as hyperbolic it has to be larger in size than ε₂ in both, and no such range is 0.05 eV wide. Within that stretch it comes nearest at 1.22 eV, where ε is 12 + 27i across c and −8.1 + 20i along c."]}, "run_times": {"this_property": ["r²SCAN single point with independent-particle optics (9 atoms, 468 k-points, 157 bands, k·p interpolation between the k-points): 1.8 min on 4 vCPUs (AMD EPYC)."]}}